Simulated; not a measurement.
{"formula": "LaNiCu2Zn", "space_group": "Imm2", "property": "orbital make-up of the electronic states", "method": {"name": "r²SCAN, with Löwdin's projections of the states", "program": "our DFT code", "known_error": "In our tests on 61 crystals, our DFT code and VASP agreed within 0.05 eV on a centre and 1 point on a share nine times in ten, but another choice of orbitals often changes a share by 10 to 60% of itself, and typically moves a centre by 0.1 eV, or by 0.3 for an early metal's d and 0.7 for a metal's p."}, "notes": ["Our DFT code projects the states on free atoms' orbitals, made orthogonal by Löwdin's method, and our own script averages over energy, so counts and shares are approximate.", "A shell's centre is the mean energy of the middle 80% of its filled states, over all its element's atoms, and its marks are the means around their 10% and 90% points. Its count includes its share of the bonds, so a formally empty shell has one too.", "In our tests against measurement (in arXiv:1505.05245 and arXiv:2007.11150), r²SCAN put the d states of Zn and Cd 1.6 to 3.2 eV too high.", "Energies are from the Fermi level, and states are counted down to −12 eV, or −17 for La 5d and Zn 3d. A shell may have gaps between its marks, so its centre is a mean and needn't be a level. Weight in a distant band can pull a mark far out, and the centre too.", "Densities of states are of both spins, and are converged to about 5%, except beside narrow peaks and in dips. Those at the Fermi level are averaged over about 0.1 eV, so beside a steep edge they take in its tail.", "The rest of the states lies in shells that aren't named, such as most elements' outer s, or in no orbital, as between the atoms. Most metals' empty p shells aren't projected on, so their neighbours' counts and shares take in part of that weight.", "The d shell of La is wide enough to take in part of the neighbours' states, so its weight in the filled states and at the Fermi level can be too high.", "The f shell of La is empty in the free atom, so its count is mixed in from other states, and its weight in the filled states and at the Fermi level depends much on the projection."], "structure": {"cell": {"a": 3.959, "b": 4.006, "c": 10.67}, "sites": [["La", "2a", 0, 0, 0], ["Ni", "2a", 0, 0, 0.3936], ["Cu", "2a", 0, 0, 0.6216], ["Cu", "2b", 0, 0.5, 0.2596], ["Zn", "2b", 0, 0.5, 0.7578]], "relaxed_in": "r²SCAN", "starting_structure": "a calculated one from the Alexandria database"}, "values": {"filled_shells": {"La 5d": {"electrons_per_atom": 2.5, "centre_eV": -2.46, "lower_mark_eV": -5.4, "upper_mark_eV": -0.3}, "La 4f": {"electrons_per_atom": 0.2, "centre_eV": -1.81, "lower_mark_eV": -3.9, "upper_mark_eV": -0.3}, "Ni 3d": {"electrons_per_atom": 9.0, "centre_eV": -1.69, "lower_mark_eV": -3.0, "upper_mark_eV": -0.9}, "Cu 3d": {"electrons_per_atom": 9.8, "centre_eV": -3.15, "lower_mark_eV": -3.9, "upper_mark_eV": -2.0}, "Zn 3d": {"electrons_per_atom": 10.0, "centre_eV": -7.38, "lower_mark_eV": -7.5, "upper_mark_eV": -7.2}}, "states_at_the_fermi_level_per_eV_per_atom": 0.5, "mean_states_per_eV_per_atom_in_ranges_from_the_fermi_level": {"−1.5 to 0 eV": 0.98, "−0.3 to 0 eV": 0.56, "0 to 0.3 eV": 0.47, "0 to 1.5 eV": 0.66}, "shares_at_the_fermi_level_percent": {"La 5d": 30, "Ni 3d": 19, "Cu 3d": 8, "La 4f": 3, "the rest": 39}, "states_at_the_fermi_level_per_eV_per_atom_of_its_element": {"La 5d": 0.74, "La 4f": 0.087, "Ni 3d": 0.48, "Cu 3d": 0.1, "Zn 3d": 0.009}}, "ground_state": {"method": "r²SCAN", "program": "our DFT code", "energy_above_hull_meV_per_atom": 67, "magnetic_order": "none"}, "notes_on_the_results": {"notes": ["Within 1.5 eV of the Fermi level the density of states, per eV and atom and averaged over about 0.1 eV, is highest (2.85) at −1.45 eV. It stays above half of that from −1.73 to −1.18 eV, which reaches beyond those 1.5 eV. Within 1.5 eV of the Fermi level it is lowest (0.42) at −0.45 eV."]}, "run_times": {"this_property": ["Our DFT code, r²SCAN single point with density of states (5 atoms, 10×10×10 k-mesh, 18×18×18 k-mesh for the density of states): 34 s on 16 vCPUs (AMD EPYC)."]}}